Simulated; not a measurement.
{"formula": "ScPO4", "space_group": "I4_1/amd", "property": "relaxed structure and ground state", "method": {"name": "rev-vdW-DF2", "program": "VASP 6.6.1", "in_general": "The crystal is relaxed with density functional theory in VASP, a plane-wave PAW code, using rev-vdW-DF2, a nonlocal van der Waals functional, with spin. DFT starts from a learned potential's guess (PET-MAD or PET-OMat) where that lies near the starting structure, and from the starting structure too where the guess goes far. A few collinear magnetic orders are tried wherever a moment survives, and the relaxation keeps the starting symmetry unless such an order lowers it. All this is at 0 K, for perfectly ordered crystals, without zero-point energy, spin–orbit coupling or a Hubbard U. VASP gives the energies, forces and stresses, and our own optimiser moves the atoms and the cell, with the stress corrected for the finite cutoff."}, "values": {"volume_Å3_per_atom": 10.56, "density_g_per_cm3": 3.67, "formation_energy_eV_per_atom": -3.046, "band_gap_eV": 4.63, "least_direct_gap_eV": 4.87, "magnetic_order": "none"}, "structure": {"origin_choice": 2, "cell": {"a": 6.601, "c": 5.817}, "sites": [["Sc", "4a", 0, 0.75, 0.125], ["P", "4b", 0, 0.25, 0.375], ["O", "16h", 0, 0.0692, 0.2054]], "relaxed_in": "rev-vdW-DF2", "starting_structure": "a measured one from the Crystallography Open Database", "before_relaxation": {"space_group": "I4_1/amd", "origin_choice": 2, "cell": {"a": 6.589, "c": 5.806}, "sites": [["Sc", "4a", 0, 0.75, 0.125], ["P", "4b", 0, 0.25, 0.375], ["O", "16h", 0, 0.07, 0.2067]]}}, "measured": ["Measured at an unlisted temperature: a = 6.589 Å and c = 5.806 Å (Bernhard et al., American Mineralogist 83, 625, 1998; COD 9001949). The relaxed volume is 0.6% larger. In the measured cell, the relaxed fractional coordinates put every atom within 0.01 Å of its measured place."], "notes_on_the_results": {"notes": ["Relaxed ScPO₄: space group I4_1/amd, 12 atoms in the primitive cell, 10.56 Å³ per atom, 3.67 g/cm³", "Neighbours: Sc has 8 O (4 at 2.16 and 4 at 2.26 Å) [distorted ScO₈ triangular dodecahedron]. P has 4 O at 1.55 Å. O has 1 P at 1.55 Å and 2 Sc at 2.16 and 2.26 Å. The shortest Sc–Sc distance is 3.61 Å.", "Formation energy: −3.046 eV per atom, from hcp Sc (space group P6_3/mmc), black P (space group Cmce; measured enthalpies usually start from red P or else from white P, which lies higher) and O₂ molecules.", "Magnetism: no moments survive from a start with parallel spins.", "Band gap (rev-vdW-DF2): 4.63 eV, indirect, from Γ to a point near k = (0.44, 0.44, 0). The least direct gap is 4.87 eV, at Γ. Here k is in the reciprocal axes of the conventional cell."]}, "run_times": {"this_calculation": ["VASP, rev-vdW-DF2 single point, 2 runs (12 atoms): 51 s (32 k-points, spin-polarised, light settings) and 61 s (192 k-points) on 16 vCPUs (AMD EPYC).", "The learned potential PET-OMat, finite-difference Hessian to precondition DFT's relaxation (12 atoms): 8 s on 4 vCPUs (AMD EPYC).", "VASP, rev-vdW-DF2 relaxation (12 atoms, 32 k-points, 3 steps): 1.7 min on 16 vCPUs (AMD EPYC).", "VASP, rev-vdW-DF2 single point with band energies (12 atoms, 72 k-points, bands at 108 k-points): 93 s on 16 vCPUs (Intel Xeon).", "Together these used 82 vCPU-minutes."]}}